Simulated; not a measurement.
{"material": "amorphous Sn₇₄Ga₁₈Zn₈ oxide", "family": "amorphous oxide semiconductors", "design": {"base": "Sn", "second": "Zn", "second_percent": 8, "third": "Ga", "third_percent": 18, "fourth": null, "fourth_percent": 0}, "nominal_atomic_percent": {"Ga": 6.36, "O": 64.66, "Sn": 26.15, "Zn": 2.83}, "method": "One cell of this glass, which learned potentials quenched from the melt and DFT then relaxed. One cell's values scatter about the glass's. Springs kept the hot anions from pairing. So fast a quench leaves more disorder than a real glass has, and the composition may really crystallise or unmix. VASP then calculated the cells in r²SCAN+rVV10 at one k-point, without spin. A cell counts as relaxed if no force is over 0.15 eV/Å. A learned potential proposes how the ions follow a strain or a field, and directions in which it slides are pinned. That can leave one cell's modulus a fifth too high. The moduli are Voigt's averages, an upper bound. Neighbours are counted within 1.32 times the cation's usual distance to its three nearest anions, and their means are over the cations. The mean bond length averages each kind of bond's median. The formation energy is from the elements' crystals and molecules, whose runs had their own cutoff and k-meshes, with no correction. The electrons' responses are plain r²SCAN's. ε∞ is from our DFT code, by perturbation theory on a 3×3×3 mesh, with the cells as VASP had relaxed them. The ions' part of κ is VASP's, with Born charges from a finite field at one k-point. The spectrum is VASP's, of independent electrons on a 3×3×3 mesh, with the empty bands raised by HSE06's shift. Tauc's line is fitted where α is 30,000 to 200,000 per cm, and no gap is given where it ends well below the cells' lowest transitions. The index is at 633 nm, from our DFT code's ε∞, with that spectrum's dispersion.", "check_against_measurements": {"summary": "Against measurements on dense films and bulk glasses of oxides and oxynitrides, this method's mean error, and its root-mean-square error in a change, were: density 1% low and 5% (45 cases); Young's modulus 18% low and 21% (29 cases); index 1% high and 3% (34 cases); dielectric constant κ 3% low and 37% (76 cases); Tauc gap 13% low and 23% (31 cases, and 1 with no value). Over amorphous materials of all sorts, they were 1% high and 2% for 50 bond lengths, and 1% high and 13% for 53 coordination numbers. No formation energy or thermal conductivity was compared. Those cases had ε∞ from VASP's finite field at one k-point, so the index and κ with our DFT code's ε∞ haven't been compared with measurements.", "properties": {"density": {"bar": "met", "least_change_taken_as_resolved": "12%"}, "Young's modulus": {"bar": "missed, with an error in a change of 21% (23% among films), against a bar of 11% and 64% for predicting no change", "least_change_taken_as_resolved": "26%"}, "refractive index": {"bar": "missed, with an error in a change of 4.1% among films, against a bar of 3.5% and 19% for predicting no change", "least_change_taken_as_resolved": "7%"}, "dielectric constant κ": {"bar": "missed, with an error in a change of 37% (45% among films), against a bar of 15% and 90% for predicting no change", "least_change_taken_as_resolved": "57%"}, "mean bond length": {"bar": "missed, with an error in a change of 2.7% among films, against a bar of 2% and 22% for predicting no change", "least_change_taken_as_resolved": "4%"}, "mean coordination number": {"bar": "missed, with an error in a change of 13% (15% among films), against a bar of 10% and 69% for predicting no change", "least_change_taken_as_resolved": "17%"}}}, "atoms_in_the_cell": {"Ga": 6, "O": 64, "Sn": 26, "Zn": 3}, "density_g_per_cm3": 6.388, "youngs_modulus_gpa": 122.295, "mean_coordination": 5.457, "mean_bond_length_angstrom": 2.039, "formation_energy_ev_per_atom": -1.769, "static_dielectric_constant": 13.543, "refractive_index": 2.128, "tauc_gap_ev": 2.253, "bulk_modulus_gpa": 115.638, "shear_modulus_gpa": 46.193, "electronic_dielectric_constant": 4.282, "hse06_gap_between_levels_at_gamma_ev": 1.951, "failures": [], "structure_from_the_learned_potential": {"cubic_cell_side_angstrom": 10.722, "positions_angstrom": {"Ga": [[7.639, 9.396, 1.702], [6.695, 3.82, 5.907], [8.519, 9.529, 7.463], [4.041, 8.102, 8.701], [6.534, 7.559, 3.534], [10.59, 8.392, 10.502]], "O": [[9.973, 6.052, 4.056], [6.444, 3.138, 8.85], [9.173, 1.852, 4.963], [3.564, 4.332, 0.499], [9.422, 9.597, 0.833], [0.877, 8.006, 5.681], [6.097, 3.566, 0.692], [4.683, 0.881, 10.277], [1.591, 7.743, 0.09], [2.17, 1.529, 8.931], [5.042, 3.941, 3.311], [7.148, 2.218, 2.682], [9.781, 2.396, 9.568], [10.665, 5.183, 6.517], [0.824, 4.03, 0.964], [1.635, 6.111, 2.73], [3.918, 6.371, 9.244], [10.236, 10.247, 7.318], [6.057, 7.581, 5.267], [7.019, 0.124, 0.474], [5.014, 0.13, 7.581], [8.34, 3.607, 6.761], [9.976, 9.994, 4.678], [8.151, 0.168, 8.897], [5.019, 8.846, 10.075], [8.9, 5.273, 8.989], [5.7, 8.829, 2.278], [0.538, 2.809, 6.14], [2.936, 9.841, 1.371], [6.196, 6.158, 2.365], [7.602, 10.45, 6.081], [4.551, 1.249, 2.491], [0.915, 7.444, 8.314], [6.772, 8.891, 7.994], [5.732, 5.005, 6.856], [2.679, 5.844, 6.544], [3.025, 8.554, 3.706], [0.552, 10.164, 9.962], [8.534, 4.878, 1.405], [3.352, 2.894, 6.166], [0.867, 0.96, 3.618], [7.378, 7.993, 0.526], [3.783, 6.057, 4.217], [3.748, 6.819, 1.44], [8.245, 8.111, 3.262], [9.239, 7.832, 9.243], [8.955, 7.801, 6.46], [3.449, 0.607, 4.684], [2.198, 1.753, 0.794], [2.756, 9.44, 8.758], [0.319, 8.594, 2.751], [10.256, 1.284, 1.376], [5.81, 10.236, 4.385], [7.733, 4.451, 4.441], [10.409, 3.672, 3.299], [1.845, 0.128, 6.483], [6.009, 2.225, 5.287], [6.33, 5.965, 10.205], [4.215, 8.151, 6.86], [3.592, 3.648, 8.685], [8.224, 10.685, 2.885], [1.188, 4.579, 8.895], [10.075, 6.773, 0.76], [2.549, 3.383, 3.282]], "Sn": [[9.844, 7.981, 4.569], [4.586, 6.312, 6.007], [5.091, 4.456, 9.686], [10.235, 10.449, 2.687], [5.469, 7.407, 0.719], [4.094, 2.405, 4.309], [0.157, 0.844, 5.641], [6.132, 10.435, 9.295], [9.685, 3.945, 5.173], [2.135, 3.253, 10.132], [6.95, 4.24, 2.537], [3.49, 5.034, 2.469], [7.411, 0.951, 4.428], [8.358, 3.359, 8.703], [9.93, 6.572, 7.724], [1.252, 9.183, 7.353], [1.004, 2.475, 2.292], [8.325, 6.348, 10.621], [10.46, 5.387, 2.176], [5.793, 9.468, 6.261], [2.141, 8.023, 1.978], [5.867, 1.646, 1.113], [4.102, 10.137, 3.217], [9.598, 0.557, 10.293], [1.952, 4.075, 7.039], [2.607, 0.103, 10.323]], "Zn": [[3.37, 1.209, 7.27], [2.011, 6.288, 9.558], [2.08, 6.867, 4.768]]}}, "structure_relaxed_by_dft": {"cubic_cell_side_angstrom": 10.709, "positions_angstrom": {"Ga": [[7.626, 9.379, 1.705], [6.674, 3.812, 5.921], [8.507, 9.505, 7.46], [4.042, 8.102, 8.691], [6.512, 7.549, 3.534], [10.587, 8.38, 10.483]], "O": [[9.948, 6.044, 4.041], [6.439, 3.104, 8.835], [9.161, 1.85, 4.97], [3.566, 4.322, 0.498], [9.409, 9.582, 0.833], [0.878, 7.999, 5.667], [6.104, 3.568, 0.678], [4.674, 0.887, 10.264], [1.602, 7.727, 0.088], [2.152, 1.541, 8.917], [5.039, 3.933, 3.298], [7.144, 2.219, 2.683], [9.799, 2.387, 9.55], [10.651, 5.18, 6.498], [0.816, 4.029, 0.962], [1.634, 6.099, 2.735], [3.934, 6.363, 9.23], [10.231, 10.229, 7.327], [6.063, 7.564, 5.282], [7.02, 0.134, 0.47], [5.01, 0.142, 7.571], [8.333, 3.597, 6.763], [9.95, 9.982, 4.679], [8.139, 0.193, 8.878], [5.008, 8.853, 10.074], [8.888, 5.256, 8.979], [5.69, 8.821, 2.266], [0.542, 2.804, 6.135], [2.919, 9.838, 1.379], [6.187, 6.149, 2.35], [7.587, 10.437, 6.082], [4.557, 1.245, 2.482], [0.911, 7.432, 8.305], [6.748, 8.871, 7.994], [5.723, 5.01, 6.889], [2.675, 5.834, 6.537], [3.036, 8.529, 3.706], [0.563, 10.161, 9.964], [8.524, 4.875, 1.399], [3.358, 2.904, 6.146], [0.863, 0.956, 3.62], [7.367, 7.987, 0.502], [3.809, 6.048, 4.212], [3.743, 6.81, 1.436], [8.23, 8.103, 3.252], [9.221, 7.836, 9.218], [8.934, 7.785, 6.45], [3.432, 0.598, 4.667], [2.191, 1.75, 0.802], [2.75, 9.433, 8.752], [0.325, 8.59, 2.745], [10.23, 1.29, 1.377], [5.801, 10.21, 4.372], [7.714, 4.453, 4.447], [10.387, 3.666, 3.301], [1.847, 0.13, 6.473], [5.994, 2.216, 5.285], [6.328, 5.954, 10.176], [4.182, 8.159, 6.839], [3.586, 3.636, 8.672], [8.212, 10.678, 2.886], [1.181, 4.575, 8.884], [10.065, 6.764, 0.75], [2.539, 3.377, 3.278]], "Sn": [[9.827, 7.969, 4.563], [4.58, 6.31, 6.012], [5.09, 4.447, 9.656], [10.214, 10.436, 2.689], [5.46, 7.394, 0.705], [4.086, 2.398, 4.296], [0.159, 0.841, 5.639], [6.126, 10.433, 9.283], [9.666, 3.941, 5.17], [2.126, 3.253, 10.129], [6.95, 4.237, 2.537], [3.491, 5.027, 2.466], [7.401, 0.949, 4.431], [8.355, 3.334, 8.701], [9.914, 6.56, 7.712], [1.263, 9.167, 7.337], [0.99, 2.469, 2.294], [8.313, 6.344, 10.601], [10.446, 5.379, 2.168], [5.777, 9.462, 6.253], [2.14, 8.012, 1.978], [5.87, 1.653, 1.108], [4.097, 10.121, 3.204], [9.592, 0.548, 10.281], [1.952, 4.063, 7.033], [2.607, 0.113, 10.308]], "Zn": [[3.367, 1.214, 7.258], [2.02, 6.279, 9.541], [2.078, 6.85, 4.757]]}}, "run_times": ["r²SCAN response to a field in our DFT code, 4 runs (99 to 102 atoms): 25 to 30 s each on one H100."]}